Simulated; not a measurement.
{"formula": "Mg5InGa2", "space_group": "Imm2", "property": "orbital make-up of the electronic states", "method": {"name": "r²SCAN, with Löwdin's projections of the states", "program": "our DFT code", "known_error": "In our tests on 61 crystals, our DFT code and VASP agreed within 0.05 eV on a centre and 1 point on a share nine times in ten, but another choice of orbitals often changes a share by 10 to 60% of itself, and typically moves a centre by 0.1 eV, or by 0.3 for an early metal's d and 0.7 for a metal's p."}, "notes": ["Our DFT code projects the states on free atoms' orbitals, made orthogonal by Löwdin's method, and our own script averages over energy, so counts and shares are approximate.", "A shell's centre is the mean energy of the middle 80% of its filled states, over all its element's atoms, and its marks are the means around their 10% and 90% points. Its count includes its share of the bonds, so a formally empty shell has one too.", "Energies are from the Fermi level, and states are counted down to −17 eV. A shell may have gaps between its marks, so its centre is a mean and needn't be a level. Weight in a distant band can pull a mark far out, and the centre too.", "Densities of states are of both spins, and are converged to about 5%, except beside narrow peaks and in dips. Those at the Fermi level are averaged over about 0.1 eV, so beside a steep edge they take in its tail.", "These states are calculated without spin–orbit coupling, which would split In 5p."], "caution": "Some of these results are doubtful; see the notes after them.", "structure": {"cell": {"a": 6.166, "b": 8.216, "c": 6.482}, "sites": [["Mg", "2a", 0, 0, 0], ["Mg", "8e", 0.2449, 0.2739, 0.2249], ["In", "2a", 0, 0, 0.4553], ["Ga", "2b", 0, 0.5, 0.5104], ["Ga", "2b", 0, 0.5, 0.9314]], "relaxed_in": "r²SCAN", "starting_structure": "a calculated one from the Alexandria database"}, "values": {"filled_shells": {"In 5s": {"electrons_per_atom": 1.5, "centre_eV": -5.7, "lower_mark_eV": -8.5, "upper_mark_eV": -1.7}, "In 5p": {"electrons_per_atom": 3.2, "centre_eV": -2.89, "lower_mark_eV": -6.4, "upper_mark_eV": -0.6}, "Ga 4s": {"electrons_per_atom": 1.5, "centre_eV": -5.91, "lower_mark_eV": -8.7, "upper_mark_eV": -1.7}, "Ga 4p": {"electrons_per_atom": 3.0, "centre_eV": -2.79, "lower_mark_eV": -6.4, "upper_mark_eV": -0.6}}, "states_at_the_fermi_level_per_eV_per_atom": 0.37, "mean_states_per_eV_per_atom_in_ranges_from_the_fermi_level": {"−1.5 to 0 eV": 0.36, "−0.3 to 0 eV": 0.35, "0 to 0.3 eV": 0.35, "0 to 1.5 eV": 0.36}, "shares_at_the_fermi_level_percent": {"Ga 4p": 34, "In 5p": 18, "Ga 4s": 5, "In 5s": 3, "the rest": 40}, "states_at_the_fermi_level_per_eV_per_atom_of_its_element": {"In 5s": 0.087, "In 5p": 0.55, "Ga 4s": 0.079, "Ga 4p": 0.51}}, "ground_state": {"method": "r²SCAN", "program": "our DFT code", "energy_above_hull_meV_per_atom": 66, "magnetic_order": "none"}, "notes_on_the_results": {"notes": ["Within 1.5 eV of the Fermi level the density of states, per eV and atom and averaged over about 0.1 eV, is highest (0.40) at +1.40 eV. Within 1.5 eV of the Fermi level it is lowest (0.31) at +0.45 eV.", "The rest of the states lies in shells that aren't named, such as most elements' outer s, or in no orbital, as between the atoms. At the Fermi level it is so large that the named shells are a poor description. Most metals' empty p shells aren't projected on, so their neighbours' counts and shares take in part of that weight."]}, "run_times": {"this_property": ["Our DFT code, r²SCAN single point with density of states (8 atoms, 8×8×8 k-mesh, 15×15×15 k-mesh for the density of states): 46 s on 16 vCPUs (AMD EPYC)."]}}